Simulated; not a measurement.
{"formula": "C8H8Cl2O6", "space_group": "P2_1/c", "property": "band gap under pressure", "method": {"name": "r²SCAN+rVV10, from cells of slightly less and more volume with the shape and atoms relaxed, at 0 K", "program": "dft", "known_error": "In our tests of r²SCAN on nine mostly stiff crystals without moments, the gap's dE/d ln V was on average 1.0 eV from the measured one and its dE/dP 7 meV per GPa, though a soft crystal's error per GPa can be many times that."}, "notes": ["Its molecules, chains or layers are only weakly bound to one another, so the modulus, and any slope per GPa, is rough.", "The remaining notes are on the crystal's structure and ground state.", "In a crystal of molecules, the gap in r²SCAN+rVV10 was typically 35 to 45% narrower than by G₀W₀ in our tests."], "structure": {"cell": {"a": 10.479, "b": 7.113, "c": 6.621, "beta": 92.67}, "sites": [["C", "4e", 0.0421, 0.1814, 0.4722], ["C", "4e", 0.0855, 0.6491, 0.994], ["C", "4e", 0.1297, 0.0342, 0.4658], ["C", "4e", 0.2659, 0.0814, 0.435], ["H", "4e", 0.0754, 0.1762, 0.9527], ["H", "4e", 0.3787, 0.2318, 0.8289], ["H", "4e", 0.4255, 0.7186, 0.145], ["H", "4e", 0.4585, 0.6216, 0.8016], ["O", "4e", 0.2813, 0.2395, 0.3391], ["O", "4e", 0.3552, 0.5184, 0.9965], ["O", "4e", 0.4864, 0.6822, 0.6796], ["Cl", "4e", 0.1837, 0.6561, 0.4819]], "relaxed_in": "r²SCAN+rVV10", "starting_structure": "a measured one from the Crystallography Open Database"}, "values": {"gap_slope_with_pressure_meV_per_GPa": -87.0, "gap_slope_with_log_volume_eV": 1.35, "least_direct_gap_slope_with_log_volume_eV": 1.35, "hydrostatic_bulk_modulus_GPa": 15.5}, "ground_state": {"method": "r²SCAN+rVV10", "program": "dft", "energy_above_hull_meV_per_atom": 159, "band_gap_eV": 3.05, "magnetic_order": "none"}, "notes_on_the_results": {"notes": ["With 2% less and more volume (steps of 0.02 in ln V), and the shape and atoms relaxed, the pressure changes by +0.33 and −0.29 GPa, which is a bulk modulus of 15.5 GPa. Each 1% of volume changes a by 0.10%, b by 0.32% and c by 0.58%, and the angles too.", "The r²SCAN+rVV10 gap changes by −28 meV when squeezed and by +26 meV when stretched, so dE/d ln V is 1.35 eV and dE/dP is −87.0 meV per GPa.", "The gap stays direct, so the least direct gap has nearly the same slope.", "The remaining notes are on the crystal's structure and ground state.", "Its volume ends 7% smaller than in the measured structure from which it began. The calculation leaves out thermal and zero-point expansion."]}, "run_times": {"this_property": ["r²SCAN+rVV10 relaxation in a fixed cell, 7 runs (48 atoms, 90 k-points): from 17 s (4 steps) to 64 s (7 steps) on 16 vCPUs, summing to 5.4 min.", "r²SCAN+rVV10 single point with band energies, 3 runs (48 atoms, 24 k-points): from 11 s (bands at 29 k-points) to 20 s (bands at 39 k-points) on 16 vCPUs (Intel Xeon), summing to 46 s.", "Together these used 98 vCPU-minutes."]}}